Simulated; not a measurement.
{"fragment": "Pt(cyclo[CCHCHCHCH])", "formula": "PtC5H4", "face": "PtSi(011)", "about": "Part of a network of reactions for the thermal atomic layer deposition of PtSi on itself. The slab was cut from the crystal at rev-vdW-DF2's lattice (a = 5.657, b = 3.626, c = 5.967 Å), and is 8.2 Å thick, with its lowest 50% of atoms held and Si outermost. In rev-vdW-DF2 it had the lowest surface energy of 37 endings of 9 low-index faces that aren't polar, each in its smallest cell, at chemical potentials midway between those of the film's equilibria with its two neighbouring solids. In rev-vdW-DF2's tests of this slab with Cl, CO and an adatom, a finer k-mesh than the energies' moved an energy of adsorption by up to 0.02 eV (1.4%), and more held layers by 0.11 eV (9.7%), where the percentages are of those energies' mean size.", "method": "Plane-wave PAW DFT. rev-vdW-DF2 made the structures and vibrations, from starts that learned potentials proposed, and r²SCAN+rVV10, optB88-vdW and RPBE are single points on those structures. optB88-vdW is close kin to rev-vdW-DF2, so their agreement shows little, and RPBE has no dispersion, so it binds large fragments too weakly. A star marks what is adsorbed. Each fragment is alone in its cell on a clean face, where a film that grows is crowded and rough. Energies are electronic, with no zero-point energy unless they say so. The slab is Pt48Si48, with its lowest 48 atoms held, in a cell of 1.58 nm² by 25 Å, with a dipole correction. Its k-mesh is 2×2 shifted for structures and 2×2 shifted for energies, which are extrapolated from a Gaussian smearing of 0.2 eV. Each energy had a search for lower electronic states. rev-vdW-DF2's also tested for a magnet, and the other methods have spin only where it found one. Free molecules and solids were relaxed in rev-vdW-DF2 too, in cells and meshes of their own, and each method has one cutoff for them and the slab. Atoms count as bonded within 1.22 times the sum of their covalent radii plus 0.1 Å, and hollows of different stacking aren't told apart. Wavenumbers are with the slab held still, so by the reduced mass the stretch of a bond to one of its atoms is too low, by up to about half where that atom is much the lighter.", "search": "The learned potential PET-MAD relaxed 112 starts, which were made by docking it at random sites. It then tried 96 changes to the lowest. Another learned potential relaxed 144 more starts. DFT relaxed 5 of the proposed structures.", "known_errors": ["Against 9 binding energies of H, O and small molecules on Ru, Rh and Ir, derived from measurements, the mean absolute error was 0.33 eV (29% of the mean size) in rev-vdW-DF2, 0.49 (43%) in r²SCAN+rVV10, 0.33 (29%) in optB88-vdW and 0.29 (25%) in RPBE. In rev-vdW-DF2, all of them were too strong. RPBE's error is mostly that of NH₃ and two alkanes, which it binds too weakly or not at all. In rev-vdW-DF2, 7 differences between them of over 0.2 eV (0.61 on average) were 25% off, and 100% had the right sign. So rev-vdW-DF2 missed our pass mark (0.2 eV and 25%, with differences under 50% off and 85% right in sign). Trends between faces are barely tested. No measured case had a halogen, a precursor or a large ligand, or was on Mo or a compound.", "In all 26 whole reactions that were checked against tabulated enthalpies (of metal halides, carbonyls and RuO₄), all four methods put the way from the gaseous precursor to the film too far uphill, by a mean 1.6 to 1.9 eV a molecule (47% to 57% of the mean size). Their spread doesn't show this error, and how it's shared among the steps is unknown.", "A random 75 early fragments were searched again, about three times as hard and from another seed. In rev-vdW-DF2 that found a state over 0.1 eV lower (3% of a mean formation energy) in 6 of them, by at most 0.8 eV. The larger ones among them had had about 50 to 65 starts on PET-MAD, where later ones have 112."], "first_starts_that_became_something_else_on_PET-MAD": {"Pt* + cyclo[CCHCHCHCH]*": 7}, "formation_energy_eV": {"reaction": "Pt(solid) + 5 CH4(g) → Pt(cyclo[CCHCHCHCH])* + 8 H2(g)", "rev-vdW-DF2": 5.28, "r²SCAN+rVV10": 5.75, "optB88-vdW": 5.29, "RPBE": 6.65, "range": "1.37 eV, 24% of their mean size (0.47 eV without RPBE)", "signs": "agree"}, "in_rev-vdW-DF2": {"bonded": "Pt to 3 Pt and 2 Si; C to 1 Si (×2)", "bonds_to_the_slab_Å": {"Pt1–Si(s)": [2.32, 2.54], "Pt1–Pt(s)": [2.77, 2.92, 3.01], "C2–Si(s)": [1.89], "C9–Si(s)": [1.97]}, "own_bonds_Å": {"C2–C3": 1.37, "Pt1–C5": 2.23, "C3–C5": 1.46, "Pt1–C7": 2.36, "C5–C7": 1.42, "C2–C9": 1.54, "C7–C9": 1.51}, "bader_charge_e": -1.71, "bader_charges_e": {"Pt1": -0.49, "C2": -0.7, "C3": -0.02, "C5": -0.07, "C7": -0.09, "C9": -0.55}, "work_function_eV": {"clean": 5.07, "with_it": 4.63}, "d_band_centre_of_the_bonded_atoms_when_clean_eV": -3.44, "largest_move_of_a_slab_atom_Å": 0.3, "poses_and_their_eV_above_it_on_the_structures_mesh": [["Pt to 3 Pt and 2 Si; C to 1 Si (×2)", 0.0], ["Pt to 4 Pt and 2 Si; C to 1 Si (×2)", 0.17], ["Pt to 2 Pt and 2 Si; C to 1 Si", 0.33], ["Pt to 1 Pt and 2 Si; C to 1 Si", 0.45], ["Pt to 3 Pt and 2 Si; C to 1 Si (×2)", 0.6]], "structure_Å": "Pt1 0.00 0.00 0.65; C2 -3.20 -0.83 1.46; C3 -2.15 -1.52 2.00; H4 -2.02 -2.60 1.95; C5 -1.12 -0.61 2.49; H6 -0.34 -0.88 3.19; C7 -1.57 0.72 2.26; H8 -1.18 1.60 2.78; C9 -2.97 0.68 1.70; H10 -3.71 1.10 2.41; Si(s) -0.01 -0.15 -1.88; Pt(s) 1.95 1.15 -1.20; Pt(s) -0.20 -2.51 -1.00; Pt(s) -0.86 2.10 -0.94; Si(s) 1.84 -1.31 0.13; Si(s) -4.21 -1.43 -0.02; Si(s) -3.10 1.60 -0.03"}, "run_times": ["a search for a fragment's poses with the learned potential PET-MAD (106 atoms): 819 s on 16 vCPUs (AMD EPYC).", "relaxations with a learned potential, and not DFT (106 atoms): 27 s on one shared H100.", "rev-vdW-DF2 relaxation of a slab, 6 runs (96 to 106 atoms): 43 to 496 s each on 16 vCPUs (AMD EPYC, Intel Xeon).", "rev-vdW-DF2 single point on a slab, with a search for lower electronic states, 3 runs (96 to 106 atoms): 25 to 310 s each on 16 vCPUs (AMD EPYC).", "r²SCAN+rVV10 single point on a slab, with a search for lower electronic states, 2 runs (96 to 106 atoms): 137 to 158 s each on 16 vCPUs (AMD EPYC).", "optB88-vdW single point on a slab, with a search for lower electronic states, 2 runs (96 to 106 atoms): 42 to 96 s each on 16 vCPUs (AMD EPYC, Intel Xeon).", "RPBE single point on a slab, with a search for lower electronic states, 2 runs (96 to 106 atoms): 25 to 62 s each on 16 vCPUs (AMD EPYC, Intel Xeon).", "rev-vdW-DF2 force constants of an adsorbate by finite differences in the DFT code, 2 runs (106 atoms): 707 to 1,721 s each on 16 vCPUs (AMD EPYC, Intel Xeon)."]}